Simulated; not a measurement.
{"formula": "Y6Pd2O", "space_group": "P2_1/c", "property": "Bader charges", "method": {"name": "r²SCAN, with Bader's analysis of the density", "program": "our DFT code", "known_error": "In our tests on over 100 crystals, our DFT code's and VASP's mean charges of an element differed by 0.01 e in the median, and by about 0.3 e at most, in perchlorates, where our DFT code's match a calculation with all the electrons."}, "notes": ["Sites are numbered by element in the order of the structure's list, and are given only where an element's atoms differ by 0.05 e or more.", "A Bader charge is not an oxidation state: in a salt it's usually smaller, and in an alloy it also counts how the atoms share the space.", "Our own script averages the atoms' charges, and gives any maximum of the density on a bond between two like atoms of a non-metal or metalloid to those atoms.", "Electrons between the atoms, as in an electride, count as an atom's unless the density has a maximum there."], "caution": "The crystal's structure or ground state is in some doubt; see the notes after the results.", "structure": {"cell": {"a": 6.428, "b": 6.993, "c": 11.436, "beta": 122.06}, "sites": [["Y", "4e", 0.1172, 0.0293, 0.2427], ["Y", "4e", 0.2345, 0.685, 0.0607], ["Y", "4e", 0.3695, 0.1782, 0.0577], ["Pd", "4e", 0.3088, 0.103, 0.7571], ["O", "2a", 0, 0, 0]], "relaxed_in": "r²SCAN", "starting_structure": "a calculated one from the Alexandria database"}, "values": {"mean_charges_e": {"Y": 1.2, "Pd": -2.81, "O": -1.58}, "charges_of_unlike_sites_e": {"Y1": 1.34, "Y2": 0.97, "Y3": 1.29}, "mean_basin_volumes_Å3": {"Y": 21.3, "Pd": 37.9, "O": 14.4}}, "ground_state": {"method": "r²SCAN", "program": "our DFT code", "energy_above_hull_meV_per_atom": 26, "magnetic_order": "ferromagnetic", "kind_of_order_is_decided_in_this_method": false}, "notes_on_the_results": {"notes": ["The remaining notes are on the crystal's structure and ground state.", "The magnetic order is undecided, since the lowest states are too close to rank with confidence. DFT often gives a metal weak moments that the real one lacks, so this one's may not be real."]}, "run_times": {"this_property": ["Our DFT code, r²SCAN single point with Bader charges (18 atoms, 245 k-points, spin-polarised): 2.2 min on 16 vCPUs (Intel Xeon)."]}}